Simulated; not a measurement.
{"formula": "Sm3FeAlS7", "space_group": "P6_3", "property": "Bader charges", "method": {"name": "r²SCAN, with Bader's analysis of the density", "program": "our DFT code", "known_error": "In our tests on ten compounds of lanthanides with 4f in the core, our DFT code's charge on the lanthanide was 0.03 to 0.08 e higher than VASP's, and no other element's differed by more."}, "notes": ["Sites are numbered by element in the order of the structure's list, and are given only where an element's atoms differ by 0.05 e or more.", "A Bader charge is not an oxidation state: in a salt it's usually smaller, and in an alloy it also counts how the atoms share the space.", "Our own script averages the atoms' charges, and gives any maximum of the density on a bond between two like atoms of a non-metal or metalloid to those atoms.", "The remaining notes are on the crystal's structure and ground state.", "Sm is calculated as trivalent, with its 4f electrons held in the core, so their moment and levels are left out. Its PAW file is pslibrary's, regenerated with an added f projector that was set by agreement with VASP.", "Sm's empty 4f level may really lie below the conduction band, and narrow the gap.", "r²SCAN can choose the wrong magnetic order, or give one to a crystal that really has none."], "caution": "The crystal's structure or ground state is in some doubt; see the notes after the results.", "values": {"mean_charges_e": {"Sm": 1.98, "Fe": 1.07, "Al": 2.36, "S": -1.34}, "charges_of_unlike_sites_e": {"S1": -1.42, "S2": -1.41, "S3": -1.24}, "mean_basin_volumes_Å3": {"Sm": 17.6, "Fe": 10.7, "Al": 4.9, "S": 26.8}}, "structure": {"cell": {"a": 9.79, "c": 6.169}, "sites": [["Sm", "6c", 0.1528, 0.377, 0], ["Fe", "2a", 0, 0, 0.3202], ["Al", "2b", "1/3", "2/3", 0.4231], ["S", "2b", "1/3", "2/3", 0.784], ["S", "6c", 0.0935, 0.5714, 0.2738], ["S", "6c", 0.0985, 0.2347, 0.5797]], "relaxed_in": "r²SCAN", "starting_structure": "a calculated one from the Materials Project"}, "ground_state": {"method": "r²SCAN", "program": "our DFT code", "energy_above_hull_meV_per_atom": 3, "magnetic_order_without_4f_moments": "antiferromagnetic"}, "notes_on_the_results": {"notes": ["The remaining notes are on the crystal's structure and ground state.", "A distortion to a lower symmetry strains the crystal by up to 0.5% and shifts atoms by up to 0.04 Å, which is averaged out in the structure that is given.", "Without a U, the gap in r²SCAN of a compound with moments on an open d shell can be several times too narrow."]}, "run_times": {"this_property": ["Our DFT code, r²SCAN single point with Bader charges (24 atoms, 80 k-points, spin-polarised): 2.4 min on 16 vCPUs (AMD EPYC)."]}}